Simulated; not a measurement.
{"material": "amorphous Zr₆₉Y₃₁ oxide", "family": "amorphous high-κ oxides", "design": {"base": "Zr", "second": "Y", "second_percent": 31, "third": null, "third_percent": 0, "fourth": null, "fourth_percent": 0, "nitrogen": 0}, "nominal_atomic_percent": {"O": 64.85, "Y": 10.9, "Zr": 24.25}, "method": "One cell of this glass, which learned potentials quenched from the melt and DFT then relaxed. One cell's values scatter about the glass's. Springs kept the hot anions from pairing. So fast a quench leaves more disorder than a real glass has, and the composition may really crystallise or unmix. VASP then calculated the cells in r²SCAN+rVV10 at one k-point, without spin. A cell counts as relaxed if no force is over 0.15 eV/Å. A learned potential proposes how the ions follow a strain or a field, and directions in which it slides are pinned. That can leave one cell's modulus a fifth too high. The moduli are Voigt's averages, an upper bound. Neighbours are counted within 1.32 times the cation's usual distance to its three nearest anions, and their means are over the cations. The mean bond length averages each kind of bond's median. The formation energy is from the elements' crystals and molecules, whose runs had their own cutoff and k-meshes, with no correction. The electrons' responses are plain r²SCAN's. The spectrum is of independent electrons on a finer mesh, with the empty bands raised by HSE06's shift. Tauc's line is fitted where α is 30,000 to 200,000 per cm, and no gap is given where it ends well below the cells' lowest transitions. The index is at 633 nm, from ε∞ in a finite field, with that spectrum's dispersion.", "check_against_measurements": {"summary": "Against measurements on dense films and bulk glasses of oxides and oxynitrides, this method's mean error, and its root-mean-square error in a change, were: density 1% low and 5% (45 cases); Young's modulus 18% low and 21% (29 cases); index 1% high and 3% (34 cases); dielectric constant κ 3% low and 37% (76 cases); Tauc gap 13% low and 23% (31 cases, and 1 with no value). Over amorphous materials of all sorts, they were 1% high and 2% for 50 bond lengths, and 1% high and 13% for 53 coordination numbers. No formation energy or thermal conductivity was compared.", "properties": {"density": {"bar": "met", "least_change_taken_as_resolved": "12%"}, "Young's modulus": {"bar": "missed, with an error in a change of 21% (23% among films), against a bar of 11% and 64% for predicting no change", "least_change_taken_as_resolved": "26%"}, "refractive index": {"bar": "missed, with an error in a change of 4.1% among films, against a bar of 3.5% and 19% for predicting no change", "least_change_taken_as_resolved": "7%"}, "dielectric constant κ": {"bar": "missed, with an error in a change of 37% (45% among films), against a bar of 15% and 90% for predicting no change", "least_change_taken_as_resolved": "57%"}, "Tauc gap": {"bar": "missed, with an error in a change of 23%, against a bar of 9% and 39% for predicting no change", "least_change_taken_as_resolved": "26%"}, "mean bond length": {"bar": "missed, with an error in a change of 2.7% among films, against a bar of 2% and 22% for predicting no change", "least_change_taken_as_resolved": "4%"}, "mean coordination number": {"bar": "missed, with an error in a change of 13% (15% among films), against a bar of 10% and 69% for predicting no change", "least_change_taken_as_resolved": "17%"}}}, "known_limit": "In the comparison with measurements, five of nine films with much La or Zr had a calculated κ of 1.6 to 1.8 times the measured one, though two of LaLuO₃ had a third too little. So a rise in κ that comes from adding either may not be real.", "atoms_in_the_cell": {"O": 63, "Y": 10, "Zr": 24}, "density_g_per_cm3": 5.432, "youngs_modulus_gpa": 126.095, "mean_coordination": 6.588, "mean_bond_length_angstrom": 2.185, "formation_energy_ev_per_atom": -3.736, "bulk_modulus_gpa": 124.829, "shear_modulus_gpa": 47.346, "failures": [], "structure_from_the_learned_potential": {"cubic_cell_side_angstrom": 10.78, "positions_angstrom": {"O": [[8.628, 4.449, 7.831], [9.348, 9.175, 2.932], [3.072, 2.372, 6.303], [8.206, 4.931, 1.85], [5.431, 3.857, 2.104], [8.666, 4.134, 4.712], [1.811, 7.984, 5.119], [6.618, 10.064, 3.235], [7.038, 1.98, 1.374], [8.802, 8.769, 8.312], [0.718, 3.987, 8.698], [10.272, 8.814, 5.903], [5.06, 7.692, 5.773], [2.619, 6.539, 7.39], [8.219, 10.41, 0.305], [9.8, 2.673, 2.599], [0.857, 1.449, 9.299], [1.212, 8.322, 2.382], [1.676, 0.0, 3.219], [2.827, 1.008, 1.234], [5.482, 5.528, 10.305], [7.607, 1.775, 4.008], [0.992, 3.236, 0.732], [9.501, 5.461, 10.289], [8.985, 0.842, 8.78], [6.376, 2.737, 8.977], [3.861, 9.093, 3.494], [7.518, 6.827, 9.072], [4.525, 9.066, 0.916], [5.292, 0.794, 10.696], [3.656, 3.387, 0.412], [5.389, 6.548, 3.081], [4.615, 1.417, 3.422], [3.35, 3.987, 8.424], [8.868, 2.936, 10.29], [2.891, 9.408, 7.583], [6.484, 10.049, 9.11], [7.215, 10.016, 6.072], [10.58, 0.355, 1.23], [1.87, 10.642, 5.604], [3.19, 5.245, 4.885], [10.616, 6.406, 7.068], [8.797, 2.253, 6.504], [2.95, 5.934, 10.22], [9.544, 8.1, 10.768], [6.177, 4.183, 4.582], [0.328, 4.578, 5.124], [6.036, 2.134, 6.301], [0.627, 7.688, 9.109], [4.429, 0.032, 5.659], [0.446, 2.085, 6.71], [5.016, 7.892, 8.669], [2.874, 6.281, 1.954], [7.574, 6.341, 5.968], [7.086, 7.846, 1.22], [0.421, 10.097, 7.905], [0.144, 5.757, 1.711], [2.036, 9.323, 10.688], [5.503, 4.763, 7.184], [3.452, 1.288, 8.741], [10.011, 0.501, 4.499], [1.411, 2.483, 3.9], [10.168, 6.956, 3.954]], "Y": [[9.218, 10.579, 6.768], [6.786, 8.103, 7.188], [1.526, 6.197, 3.613], [9.118, 7.205, 1.978], [1.847, 4.521, 6.723], [4.218, 9.837, 9.543], [1.389, 7.098, 0.354], [8.59, 0.378, 2.439], [10.505, 10.134, 10.036], [7.377, 4.658, 9.738]], "Zr": [[1.085, 8.193, 7.198], [0.193, 9.348, 4.073], [0.981, 1.65, 2.04], [4.16, 6.083, 8.64], [7.263, 1.158, 10.105], [7.268, 3.512, 2.951], [10.165, 2.571, 4.839], [3.549, 9.006, 5.56], [9.869, 2.694, 8.341], [6.24, 0.514, 4.868], [9.496, 5.956, 5.452], [2.117, 2.978, 9.811], [1.857, 0.68, 7.493], [5.059, 5.801, 4.924], [9.93, 4.123, 0.993], [2.667, 9.676, 1.805], [4.288, 5.238, 1.077], [7.304, 3.782, 6.309], [2.933, 1.296, 4.582], [7.527, 8.663, 10.196], [4.718, 2.65, 7.739], [4.765, 1.959, 1.416], [5.607, 8.497, 2.495], [9.587, 6.796, 8.835]]}}, "structure_relaxed_by_dft": {"cubic_cell_side_angstrom": 10.77, "positions_angstrom": {"O": [[8.643, 4.475, 7.831], [9.318, 9.137, 2.947], [3.011, 2.37, 6.338], [8.167, 4.919, 1.761], [5.42, 3.859, 2.113], [8.65, 4.146, 4.684], [1.814, 7.964, 5.106], [6.592, 10.074, 3.225], [7.022, 1.991, 1.361], [8.793, 8.762, 8.313], [0.755, 3.92, 8.662], [10.268, 8.794, 5.898], [5.073, 7.695, 5.763], [2.661, 6.577, 7.389], [8.22, 10.404, 0.297], [9.779, 2.67, 2.59], [0.857, 1.406, 9.303], [1.204, 8.321, 2.371], [1.692, 0.016, 3.218], [2.805, 1.036, 1.192], [5.492, 5.481, 10.272], [7.618, 1.78, 4.005], [0.996, 3.212, 0.722], [9.574, 5.435, 10.251], [8.991, 0.829, 8.761], [6.408, 2.765, 8.899], [3.844, 9.102, 3.489], [7.516, 6.8, 9.077], [4.508, 9.069, 0.916], [5.279, 0.831, 10.655], [3.652, 3.421, 0.426], [5.351, 6.536, 3.071], [4.584, 1.429, 3.422], [3.367, 4.016, 8.463], [8.873, 2.917, 10.274], [2.905, 9.417, 7.589], [6.496, 10.069, 9.1], [7.229, 10.039, 6.058], [10.582, 0.309, 1.259], [1.859, 10.593, 5.596], [3.163, 5.235, 4.896], [10.657, 6.378, 7.058], [8.744, 2.269, 6.498], [3.0, 6.016, 10.22], [9.527, 8.069, 10.763], [6.189, 4.208, 4.563], [0.311, 4.528, 5.176], [5.991, 2.168, 6.25], [0.624, 7.665, 9.104], [4.412, 0.043, 5.659], [0.353, 1.928, 6.7], [5.069, 7.915, 8.682], [2.837, 6.243, 1.966], [7.582, 6.344, 5.987], [7.066, 7.84, 1.215], [0.423, 10.052, 7.912], [0.134, 5.738, 1.727], [2.032, 9.321, 10.662], [5.441, 4.791, 7.111], [3.453, 1.308, 8.742], [10.008, 0.489, 4.45], [1.379, 2.476, 3.913], [10.154, 6.928, 3.958]], "Y": [[9.252, 10.585, 6.752], [6.797, 8.129, 7.166], [1.512, 6.169, 3.615], [9.093, 7.184, 1.978], [1.852, 4.578, 6.755], [4.221, 9.843, 9.542], [1.37, 7.097, 0.357], [8.572, 0.35, 2.439], [10.483, 10.119, 10.031], [7.409, 4.655, 9.792]], "Zr": [[1.1, 8.179, 7.206], [0.198, 9.333, 4.065], [0.961, 1.644, 2.056], [4.207, 6.095, 8.641], [7.257, 1.166, 10.086], [7.272, 3.514, 2.934], [10.125, 2.56, 4.829], [3.541, 8.992, 5.554], [9.857, 2.678, 8.329], [6.227, 0.537, 4.869], [9.491, 5.929, 5.462], [2.147, 2.919, 9.819], [1.848, 0.651, 7.505], [5.035, 5.785, 4.942], [9.943, 4.108, 0.985], [2.652, 9.687, 1.787], [4.308, 5.265, 1.092], [7.287, 3.799, 6.315], [2.907, 1.291, 4.597], [7.516, 8.656, 10.173], [4.697, 2.667, 7.722], [4.754, 1.973, 1.42], [5.591, 8.492, 2.495], [9.575, 6.768, 8.806]]}}, "run_times": ["melt and quench on the learned potential PET-MAD-S 1.6 (with VASP's single points, to correct its pressure), 6 runs (97 to 102 atoms): 4,230 to 7,935 s each on 4 vCPUs (AMD EPYC, Intel Xeon).", "r²SCAN+rVV10 relaxation in VASP, 5 runs (97 to 102 atoms): 336 to 968 s each on 16 vCPUs (AMD EPYC, Intel Xeon).", "r²SCAN response to a field in VASP, 4 runs (97 to 102 atoms): 1,248 to 2,754 s each on 16 vCPUs (AMD EPYC, Intel Xeon).", "r²SCAN+rVV10 force constants in VASP, 4 runs (97 to 102 atoms): 544 to 958 s each on 16 vCPUs (AMD EPYC, Intel Xeon).", "r²SCAN+rVV10 elastic constants in VASP, 5 runs (97 to 102 atoms): 725 to 1,456 s each on 16 vCPUs (AMD EPYC, Intel Xeon).", "HSE06 levels in VASP, 4 runs (97 to 102 atoms): 215 to 412 s each on 16 vCPUs (AMD EPYC, Intel Xeon).", "r²SCAN optical spectrum in VASP, 4 runs (97 to 102 atoms): 606 to 1,021 s each on 16 vCPUs (AMD EPYC, Intel Xeon)."]}